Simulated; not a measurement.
{"material": "BaZrO₃/LaGa₀.₂₅Y₀.₇₅O₃ on BaZrO₃(001)", "family": "junctions of perovskite oxides", "design": {"substrate": "BaZrO3", "face": "001", "first": "BaZrO3", "second": "LaGa0.25Y0.75O3"}, "junction": "BaZrO₃/LaGa₀.₂₅Y₀.₇₅O₃ on BaZrO₃(001)", "structure": "perovskite", "substrate": "BaZrO₃", "face": "(001)", "method": {"program": "dft", "version": "0.2.0 for most permittivities and relaxations of superlattices", "settings": "PAW at 520 eV. Each layer is relaxed in r²SCAN as a strained bulk crystal. Its band edges are those of a dielectric-dependent hybrid, which is PBE0 with its share of exact exchange set once to the inverse of the layer's electronic permittivity in r²SCAN. r²SCAN adds the shifts from a finer k-mesh and from spin–orbit coupling. The potentials at the atoms of an r²SCAN superlattice line up the two layers, whose middles are held while the interfaces relax, and the barriers are the mean of its two interfaces'."}, "check_against_measurements": {"summary": "The barrier for holes was compared with five measured junctions (Schafranek et al., 2011; Treske et al., 2015; Baniecki et al., 2017; Kim et al., 2019; Hoffmann et al., 2026), which are too few for a verdict. Two of the five are photoemission values that their authors think 0.3 and 0.4 eV too small, and two more junctions were left out since laboratories disagree. Its mean error was 0.58 eV in a value, more than the measured values' mean size of 0.34 eV, and 0.43 eV in a change between two junctions, which beats predicting no change (0.73 eV) only through one of the five. Two barriers calculated as 1.1 eV were measured as 0.16 and 0.30 eV, and one calculated as −0.54 eV as 0.15 eV. HSE06, which hadn't been chosen beforehand, did better on the same five, with 0.37 eV in a value and 0.16 eV in a change. The barrier for electrons did worse than predicting no change, with a mean error of 1.2 eV on six junctions, whose values were derived from valence offsets and gaps, or from tunnelling fits that their authors call underestimates (Kim et al., 2017 and 2019; Cho et al., 2021). Alloys and the gaps are unchecked.", "properties": {"barrier for holes": {"bar": "missed, with too few cases, an error in a change of 0.43 eV, against a bar of 0.35 and 0.73 for predicting no change, and an error in a value of 0.58 eV, against a bar of 0.17", "least_change_taken_as_resolved": "0.75 eV"}}, "failed": {"barrier for electrons": "an error in a change of 0.83 eV, against a bar of 0.13 and 0.27 for predicting no change"}}, "warnings": "An alloy is one small ordered cell, the interfaces are undoped, and the atoms don't vibrate. Whether a layer could be grown, or would relax its strain, separate or take another structure, is untested. Each bulk layer keeps a centre of inversion, so a ferroelectric is calculated unpolarised. The superlattice's free planes can polarise. In five junctions with a titanate, barring their moves in the plane changed the r²SCAN line-up by up to 0.05 eV. Relaxed in the DFT code's r²SCAN, eleven alloys' lattice constants lay from 0.1% below to 0.8% above the interpolated ones, so an alloy's strains can be out by that much. Two B cations in equal amounts are in rock-salt order, whose gap may be far from a random alloy's. The layers share an AO plane at one interface and a BO₂ plane at the other, and the barriers are the mean of the two. Those planes leave no charge even where the cations' valences differ, so any electron gas is left out.", "definitions": "The barrier for electrons is the second layer's conduction edge less the first's, and that for holes is the first's valence edge less the second's. Of the four methods, the last is the result, and the only one that the check against measurements speaks of. The substrate only sets the lattice in the plane. Strain is positive under tension, against a lattice that in an alloy is interpolated linearly between calculated ones.", "barriers_from_the_first_layer_into_the_second_eV": {"r²SCAN": {"electrons": 1.209, "holes": -0.261}, "HSE06": {"electrons": 1.283, "holes": -0.25}, "dielectric-dependent hybrid": {"electrons": 1.28, "holes": -0.217}, "that hybrid with spin–orbit coupling": {"electrons": 1.312, "holes": -0.217}}, "calculated_alignment": "staggered (type II)", "layers": [{"material": "BaZrO₃", "is_an_ordered_model_of_an_alloy": false, "strains_along_the_cell_vectors_in_the_plane_percent": [0.0, 0.0], "principal_strains_in_the_plane_percent": [0.0, 0.0], "strain_along_the_growth_percent": 0.01, "mean_bonds_A": {"Zr–O": 2.103}, "mean_B_O_B_angles_degrees": {"in the plane": 179.7, "across the plane": 179.6}, "electronic_permittivity_r2scan": 4.48, "share_of_exact_exchange": 0.223, "orbitals_of_the_edges_r2scan": {"valence": {"O 2p": 1.0}, "conduction": {"Zr 4d": 1.0}}, "gap_eV": {"r²SCAN": 3.732, "HSE06": 4.691, "dielectric-dependent hybrid": 5.195, "that hybrid with spin–orbit coupling": 5.163}, "structure_before_relaxing_A": {"symbols": ["O", "O", "O", "O", "O", "O", "O", "O", "O", "O", "O", "O", "Zr", "Zr", "Zr", "Zr", "Ba", "Ba", "Ba", "Ba"], "cell": [[5.947, 0.0, 0.0], [0.0, 5.947, 0.0], [0.0, 0.0, 8.41]], "positions": [[1.338075, 1.635425, -0.210258], [4.311575, 1.338075, 0.210258], [1.635425, 4.608925, -0.210258], [4.608925, 4.311575, 0.210258], [0.297338, 0.0, 2.1025], [2.676162, 2.9735, 2.1025], [1.338075, 1.635425, 4.415258], [4.311575, 1.338075, 3.994742], [1.635425, 4.608925, 4.415258], [4.608925, 4.311575, 3.994742], [-0.297338, 0.0, 6.3075], [3.270838, 2.9735, 6.3075], [0.0, 0.0, 0.0], [2.9735, 2.9735, 0.0], [0.0, 0.0, 4.205], [2.9735, 2.9735, 4.205], [2.9735, 0.0, 2.1025], [0.0, 2.9735, 2.1025], [2.9735, 0.0, 6.3075], [0.0, 2.9735, 6.3075]]}, "structure_after_relaxing_A": {"symbols": ["O", "O", "O", "O", "O", "O", "O", "O", "O", "O", "O", "O", "Zr", "Zr", "Zr", "Zr", "Ba", "Ba", "Ba", "Ba"], "cell": [[5.947, 0.0, 0.0], [0.0, 5.947, 0.0], [0.0, 0.0, 8.410526]], "positions": [[1.486929, 1.486549, 8.405404], [4.460429, 1.486951, 0.005122], [1.486571, 4.460049, 8.405404], [4.460071, 4.460451, 0.005122], [0.007461, -0.000198, 2.102632], [2.966039, 2.973302, 2.102632], [1.486929, 1.486549, 4.210385], [4.460429, 1.486951, 4.200141], [1.486571, 4.460049, 4.210385], [4.460071, 4.460451, 4.200141], [5.939539, 0.000198, 6.307895], [2.980961, 2.973698, 6.307895], [-0.0, -0.0, 0.0], [2.9735, 2.9735, 0.0], [-0.0, -0.0, 4.205263], [2.9735, 2.9735, 4.205263], [2.973296, -0.000427, 2.102632], [0.000204, 2.973073, 2.102632], [2.973704, 0.000427, 6.307895], [-0.000204, 2.973927, 6.307895]]}}, {"material": "LaGa₀.₂₅Y₀.₇₅O₃", "is_an_ordered_model_of_an_alloy": true, "strains_along_the_cell_vectors_in_the_plane_percent": [1.19, 1.19], "principal_strains_in_the_plane_percent": [1.19, 1.19], "strain_along_the_growth_percent": -0.39, "mean_bonds_A": {"Ga–O": 2.071, "Y–O": 2.254}, "mean_B_O_B_angles_degrees": {"in the plane": 144.4, "across the plane": 139.9}, "electronic_permittivity_r2scan": 4.36, "share_of_exact_exchange": 0.229, "orbitals_of_the_edges_r2scan": {"valence": {"O 2p": 0.941, "La 5p": 0.018, "La 5d": 0.013, "La 4f": 0.015}, "conduction": {"O 2s": 0.119, "O 2p": 0.069, "Ga 4s": 0.133, "Y 4s": 0.008, "Y 5s": 0.059, "Y 4d": 0.143, "La 5s": 0.013, "La 6s": 0.146, "La 5d": 0.096, "La 4f": 0.214}}, "gap_eV": {"r²SCAN": 4.68, "HSE06": 5.724, "dielectric-dependent hybrid": 6.258, "that hybrid with spin–orbit coupling": 6.258}, "structure_before_relaxing_A": {"symbols": ["O", "O", "O", "O", "O", "O", "O", "O", "O", "O", "O", "O", "Ga", "Y", "Y", "Y", "La", "La", "La", "La"], "cell": [[5.947, 0.0, 0.0], [0.0, 5.947, 0.0], [0.0, 0.0, 8.253159]], "positions": [[1.338075, 1.635425, -0.206312], [4.311575, 1.338075, 0.206312], [1.635425, 4.608925, -0.206312], [4.608925, 4.311575, 0.206312], [0.297374, 0.0, 2.06329], [2.676126, 2.9735, 2.06329], [1.338075, 1.635425, 4.332892], [4.311575, 1.338075, 3.920267], [1.635425, 4.608925, 4.332892], [4.608925, 4.311575, 3.920267], [-0.297374, 0.0, 6.189869], [3.270874, 2.9735, 6.189869], [0.0, 0.0, 0.0], [2.9735, 2.9735, 0.0], [0.0, 0.0, 4.126579], [2.9735, 2.9735, 4.126579], [2.9735, 0.0, 2.06329], [0.0, 2.9735, 2.06329], [2.9735, 0.0, 6.189869], [0.0, 2.9735, 6.189869]]}, "structure_after_relaxing_A": {"symbols": ["O", "O", "O", "O", "O", "O", "O", "O", "O", "O", "O", "O", "Ga", "Y", "Y", "Y", "La", "La", "La", "La"], "cell": [[5.947, 0.0, 0.0], [0.0, 5.947, 0.0], [0.018993, -0.123054, 8.279498]], "positions": [[1.164276, 1.571644, 7.833568], [4.289701, 1.145286, 0.454331], [1.676292, 4.67866, 7.825167], [4.801717, 4.252302, 0.44593], [0.668139, 0.232429, 1.92788], [2.247979, 3.254965, 2.061431], [1.132157, 1.786157, 4.686466], [4.107357, 1.058967, 3.554053], [1.858636, 4.764979, 4.725445], [4.833836, 4.037789, 3.593032], [5.297854, -0.355483, 6.351618], [3.718014, 2.568981, 6.218067], [-0.0, -0.0, -0.0], [2.9735, 2.9735, -0.0], [0.009497, -0.061527, 4.139749], [2.982997, 2.911973, 4.139749], [3.053965, -0.275419, 1.977865], [-0.050035, 2.648123, 1.973519], [2.912029, 0.152365, 6.301633], [0.069028, 3.175823, 6.305978]]}}], "superlattice": {"thicknesses_A": {"BaZrO₃": 23.1, "LaGa₀.₂₅Y₀.₇₅O₃": 26.9}, "atoms_held": [1, 3, 6, 8, 11, 14, 17, 20, 23, 26, 29, 31, 34, 36, 39, 42, 45, 48, 51, 53, 56, 59, 63, 66, 70, 73, 76, 79, 82, 85, 89, 92, 95, 98, 102, 105, 108, 111, 115, 118], "structure_before_relaxing_A": {"symbols": ["O", "O", "O", "O", "O", "O", "O", "O", "O", "O", "O", "O", "O", "O", "O", "O", "O", "O", "O", "O", "O", "O", "O", "O", "O", "O", "O", "O", "O", "O", "O", "O", "O", "Zr", "Zr", "Zr", "Zr", "Zr", "Zr", "Zr", "Zr", "Zr", "Zr", "Zr", "Ba", "Ba", "Ba", "Ba", "Ba", "Ba", "Ba", "Ba", "Ba", "Ba", "Ba", "O", "O", "O", "O", "O", "O", "O", "O", "O", "O", "O", "O", "O", "O", "O", "O", "O", "O", "O", "O", "O", "O", "O", "O", "O", "O", "O", "O", "O", "O", "O", "O", "O", "O", "O", "O", "O", "O", "O", "Ga", "Ga", "Ga", "Y", "Y", "Y", "Y", "Y", "Y", "Y", "Y", "Y", "Y", "La", "La", "La", "La", "La", "La", "La", "La", "La", "La", "La", "La", "La"], "cell": [[5.947, 0.0, 0.0], [0.0, 5.947, 0.0], [0.061727, -0.399926, 50.037315]], "positions": [[1.548656, 1.086624, 50.032193], [1.486929, 1.486549, 8.405404], [1.486929, 1.486549, 16.81593], [4.460429, 1.486951, 8.415648], [4.460429, 1.486951, 16.826174], [1.548298, 4.060123, 50.032193], [1.486571, 4.460049, 8.405404], [1.486571, 4.460049, 16.81593], [4.460071, 4.460451, 8.415648], [4.460071, 4.460451, 16.826174], [0.007461, -0.000198, 2.102632], [5.954461, -0.000198, 10.513158], [5.954461, -0.000198, 18.923684], [2.966039, 2.973302, 2.102632], [2.966039, 2.973302, 10.513158], [2.966039, 2.973302, 18.923684], [1.486929, 1.486549, 4.210385], [1.486929, 1.486549, 12.620911], [1.486929, 1.486549, 21.031437], [4.460429, 1.486951, 4.200141], [4.460429, 1.486951, 12.610667], [4.460429, 1.486951, 21.021193], [1.486571, 4.460049, 4.210385], [1.486571, 4.460049, 12.620911], [1.486571, 4.460049, 21.031437], [4.460071, 4.460451, 4.200141], [4.460071, 4.460451, 12.610667], [4.460071, 4.460451, 21.021193], [5.939539, 0.000198, 6.307895], [5.939539, 0.000198, 14.718421], [2.980961, 2.973698, 6.307895], [2.980961, 2.973698, 14.718421], [2.980961, 2.973698, 23.128947], [-0.0, -0.0, -0.0], [5.947, -0.0, 8.410526], [5.947, -0.0, 16.821052], [2.9735, 2.9735, 8.410526], [2.9735, 2.9735, 16.821052], [5.947, -0.0, 4.205263], [5.947, -0.0, 12.615789], [5.947, -0.0, 21.026315], [2.9735, 2.9735, 4.205263], [2.9735, 2.9735, 12.615789], [2.9735, 2.9735, 21.026315], [2.973296, -0.000427, 2.102632], [2.973296, -0.000427, 10.513158], [2.973296, -0.000427, 18.923684], [5.947204, 2.973073, 2.102632], [5.947204, 2.973073, 10.513158], [5.947204, 2.973073, 18.923684], [2.973704, 0.000427, 6.307895], [2.973704, 0.000427, 14.718421], [5.946796, 2.973927, 6.307895], [5.946796, 2.973927, 14.718421], [5.946796, 2.973927, 23.128947], [1.150031, 1.663935, 24.752891], [1.169024, 1.540881, 33.032389], [1.188017, 1.417827, 41.311887], [4.294449, 1.114522, 25.653152], [4.313442, 0.991468, 33.93265], [4.332435, 0.868415, 42.212148], [4.289701, 1.145286, 0.454331], [1.662047, 4.770951, 24.74449], [1.68104, 4.647897, 33.023988], [1.700033, 4.524843, 41.303486], [4.806465, 4.221538, 25.644751], [4.825458, 4.098485, 33.924249], [4.844451, 3.975431, 42.203747], [4.801717, 4.252302, 0.44593], [0.672887, 0.201665, 27.126701], [0.69188, 0.078611, 35.406199], [0.710873, -0.044443, 43.685697], [2.252727, 3.224202, 27.260252], [2.27172, 3.101148, 35.53975], [2.290713, 2.978094, 43.819248], [1.136905, 1.755394, 29.885287], [1.155898, 1.63234, 38.164785], [1.174891, 1.509286, 46.444283], [4.112105, 1.028204, 28.752874], [4.131098, 0.90515, 37.032372], [4.150091, 0.782096, 45.31187], [1.863384, 4.734216, 29.924266], [1.882377, 4.611162, 38.203764], [1.90137, 4.488108, 46.483262], [4.838584, 4.007026, 28.791853], [4.857577, 3.883972, 37.071351], [4.87657, 3.760918, 45.350849], [5.283609, 5.683808, 23.270941], [5.302602, 5.560754, 31.550439], [5.321595, 5.4377, 39.829937], [5.340588, 5.314646, 48.109435], [3.722762, 2.538218, 31.416888], [3.741755, 2.415164, 39.696386], [3.760748, 2.29211, 47.975884], [5.951748, -0.030764, 25.198821], [5.970741, -0.153818, 33.478319], [5.989734, -0.276872, 41.757817], [2.978248, 2.942736, 25.198821], [2.997241, 2.819683, 33.478319], [3.016234, 2.696628, 41.757817], [2.9735, 2.9735, 0.0], [5.961245, -0.092291, 29.33857], [5.980238, -0.215345, 37.618068], [5.999231, -0.338399, 45.897566], [2.987745, 2.881209, 29.33857], [3.006738, 2.758156, 37.618068], [3.025731, 2.635102, 45.897566], [3.058713, 5.640818, 27.176686], [3.077706, 5.517764, 35.456184], [3.096699, 5.39471, 43.735682], [5.901713, 2.61736, 27.17234], [5.920706, 2.494306, 35.451838], [5.939699, 2.371252, 43.731336], [2.897784, 0.244655, 23.220956], [2.916777, 0.121601, 31.500454], [2.93577, -0.001453, 39.779952], [2.954763, -0.124507, 48.05945], [0.073776, 3.14506, 31.504799], [0.092769, 3.022006, 39.784297], [0.111762, 2.898952, 48.063795]]}, "structure_after_relaxing_A": {"symbols": ["O", "O", "O", "O", "O", "O", "O", "O", "O", "O", "O", "O", "O", "O", "O", "O", "O", "O", "O", "O", "O", "O", "O", "O", "O", "O", "O", "O", "O", "O", "O", "O", "O", "Zr", "Zr", "Zr", "Zr", "Zr", "Zr", "Zr", "Zr", "Zr", "Zr", "Zr", "Ba", "Ba", "Ba", "Ba", "Ba", "Ba", "Ba", "Ba", "Ba", "Ba", "Ba", "O", "O", "O", "O", "O", "O", "O", "O", "O", "O", "O", "O", "O", "O", "O", "O", "O", "O", "O", "O", "O", "O", "O", "O", "O", "O", "O", "O", "O", "O", "O", "O", "O", "O", "O", "O", "O", "O", "O", "Ga", "Ga", "Ga", "Y", "Y", "Y", "Y", "Y", "Y", "Y", "Y", "Y", "Y", "La", "La", "La", "La", "La", "La", "La", "La", "La", "La", "La", "La", "La"], "cell": [[5.947, 0.0, 0.0], [0.0, 5.947, 0.0], [0.061727, -0.399926, 50.037315]], "positions": [[1.23208, 1.301163, 49.580208], [1.486929, 1.486549, 8.405404], [1.506269, 1.456794, 16.769395], [4.460429, 1.486951, 8.415648], [4.476972, 1.501661, 16.902194], [1.737214, 4.395324, 49.573576], [1.486571, 4.460049, 8.405404], [1.457151, 4.427232, 16.744518], [4.460071, 4.460451, 8.415648], [4.437514, 4.470751, 16.884322], [0.208428, 0.048403, 2.095678], [5.954461, -0.000198, 10.513158], [6.124068, -0.041809, 18.946105], [2.752527, 3.009039, 2.189047], [2.966039, 2.973302, 10.513158], [2.778562, 2.988798, 18.928142], [1.5271, 1.434085, 4.3373], [1.486929, 1.486549, 12.620911], [1.470894, 1.50058, 21.242794], [4.48681, 1.504985, 4.155729], [4.460429, 1.486951, 12.610667], [4.399808, 1.396299, 20.794072], [1.437074, 4.419389, 4.337065], [1.486571, 4.460049, 12.620911], [1.644195, 4.595692, 21.341116], [4.436879, 4.485129, 4.154139], [4.460071, 4.460451, 12.610667], [4.561488, 4.362268, 20.864709], [5.879528, 0.005634, 6.317782], [5.939539, 0.000198, 14.718421], [3.033383, 2.980678, 6.332215], [2.980961, 2.973698, 14.718421], [3.32526, 2.689102, 23.015303], [-0.090708, 0.037612, -0.015218], [5.947, 0.0, 8.410526], [5.960393, -0.008663, 16.839006], [2.9735, 2.9735, 8.410526], [2.954418, 2.972746, 16.818224], [5.960535, -0.007387, 4.226943], [5.947, 0.0, 12.615789], [5.91303, 0.022871, 21.089005], [2.960476, 2.966264, 4.232422], [2.9735, 2.9735, 12.615789], [3.002193, 3.009778, 21.01883], [2.957437, -0.017691, 2.219316], [2.973296, -0.000427, 10.513158], [2.968279, 0.005636, 18.919323], [5.954032, 2.947341, 2.211717], [5.947204, 2.973073, 10.513158], [5.93133, 2.959642, 18.893717], [2.979595, -0.005638, 6.336871], [2.973704, 0.000427, 14.718421], [5.940848, 2.96849, 6.336201], [5.946796, 2.973927, 14.718421], [5.985883, 3.075139, 23.16123], [1.35649, 1.524197, 24.826286], [1.169024, 1.540881, 33.032389], [1.185828, 1.417726, 41.29418], [4.423924, 1.20708, 25.536912], [4.313442, 0.991468, 33.93265], [4.327191, 0.865514, 42.186044], [4.134869, 1.086573, 0.204698], [1.77364, 4.819452, 24.702749], [1.68104, 4.647897, 33.023988], [1.698712, 4.519375, 41.285972], [4.84807, 4.318616, 25.555091], [4.825458, 4.098485, 33.924249], [4.83681, 3.971864, 42.180637], [4.901314, 4.151958, 0.192862], [0.707973, 0.197777, 27.141211], [0.69188, 0.078611, 35.406199], [0.718692, -0.051276, 43.635264], [2.269969, 3.278495, 27.226322], [2.27172, 3.101148, 35.53975], [2.272144, 2.978535, 43.794935], [1.15438, 1.765855, 29.864527], [1.155898, 1.63234, 38.164785], [1.223385, 1.449477, 46.441463], [4.148654, 1.080525, 28.650346], [4.131098, 0.90515, 37.032372], [4.172245, 0.793555, 45.255115], [1.842373, 4.721774, 29.960674], [1.882377, 4.611162, 38.203764], [1.873121, 4.450541, 46.470211], [4.853096, 4.024367, 28.752987], [4.857577, 3.883972, 37.071351], [4.869467, 3.755824, 45.286423], [5.458686, 5.933134, 23.128324], [5.293915, 5.566067, 31.541115], [5.321595, 5.4377, 39.829937], [5.328354, 5.324924, 47.97537], [3.727757, 2.54084, 31.401071], [3.741755, 2.415164, 39.696386], [3.761768, 2.305564, 47.930653], [6.070488, -0.025258, 25.18659], [5.970741, -0.153818, 33.478319], [5.993046, -0.278671, 41.731376], [3.002816, 2.966404, 25.173231], [2.997241, 2.819683, 33.478319], [3.009541, 2.695071, 41.743192], [3.018301, 3.03871, -0.001486], [5.971049, -0.077433, 29.317011], [5.980238, -0.215345, 37.618068], [6.014339, -0.357682, 45.819212], [3.000598, 2.910722, 29.312397], [3.006738, 2.758156, 37.618068], [3.026832, 2.638263, 45.864097], [3.088612, 5.713426, 27.058843], [3.077706, 5.517764, 35.456184], [3.109219, 5.389791, 43.702947], [5.922763, 2.639707, 27.15272], [5.920706, 2.494306, 35.451838], [5.929231, 2.362541, 43.687145], [2.937924, 0.221642, 23.138225], [2.909039, 0.128079, 31.504126], [2.93577, -0.001453, 39.779952], [2.946808, -0.078207, 48.015927], [0.086959, 3.159949, 31.487836], [0.092769, 3.022006, 39.784297], [0.110081, 2.876288, 48.002918]]}}, "run_times": ["r²SCAN relaxation of a strained layer in the DFT code, 4 runs (20 atoms): 45 to 77 s each on 16 vCPUs (AMD EPYC).", "r²SCAN bands and permittivity of a strained layer in the DFT code, 2 runs (20 atoms): 113 to 253 s each on 16 vCPUs (AMD EPYC, Intel Xeon).", "r²SCAN, HSE06, dielectric-dependent hybrid and spin–orbit levels of a strained layer in the DFT code, 2 runs (20 atoms): 157 to 350 s each on 16 vCPUs (AMD EPYC, Intel Xeon).", "r²SCAN relaxation of the superlattice (120 atoms): 273 s on 16 vCPUs (Intel Xeon)."]}